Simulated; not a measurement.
{"material": "amorphous C₅₆Si₄₄ at 2.352 g/cm³", "nominal_atomic_percent": {"C": 56.0, "Si": 44.0}, "how_its_cells_were_made": "Learned potentials (NEPs) cooled 6 melts of about 100 atoms (starting temperature 3400 to 3600 K) at 7.6 to 130 K/ps, at the stated density. Of several coolings of each, the amorphous one of lowest energy was annealed by the learned potential PET-MAD. The amorphous ones were 6 from the NEP fitted to PBEsol. VASP, in r²SCAN+rVV10 without spin, then relaxed each glass's atoms at 0 K. Springs hindered gas molecules from forming while it was hot. The density is an input. So fast a quench leaves far more dangling bonds than a real film has, and the composition may really crystallise or unmix.", "cell": "Number 1 of 6. One cell's values scatter about the glass's.", "atoms_in_the_cell": {"C": 56, "Si": 44}, "structure": {"method": "A learned potential's quench, last relaxed in r²SCAN+rVV10 by our DFT code.", "cubic_cell_side_angstrom": 11.045, "positions_angstrom": {"C": [[2.59, 3.02, 4.06], [3.34, 7.59, 9.26], [3.0, 10.46, 7.66], [0.08, 10.35, 9.64], [2.25, 2.34, 6.5], [3.39, 10.99, 8.86], [1.64, 4.93, 7.63], [5.57, 5.98, 1.49], [7.33, 6.07, 6.81], [3.79, 8.26, 3.23], [1.56, 3.11, 5.29], [2.6, 7.46, 0.61], [10.83, 7.55, 10.84], [4.25, 10.02, 0.69], [8.22, 2.25, 10.3], [3.23, 4.3, 1.31], [10.89, 6.86, 2.65], [3.68, 8.21, 5.91], [10.89, 0.54, 2.96], [3.75, 2.77, 6.55], [2.39, 1.32, 1.27], [8.89, 5.21, 0.77], [10.92, 0.26, 10.61], [10.9, 5.89, 5.72], [2.68, 11.0, 4.34], [10.78, 2.04, 8.28], [6.17, 4.44, 1.8], [4.58, 2.39, 7.61], [4.18, 5.55, 4.52], [0.98, 8.6, 4.69], [0.48, 10.82, 6.48], [8.54, 2.51, 2.71], [6.0, 2.58, 7.78], [6.81, 4.73, 9.59], [6.16, 2.97, 4.63], [0.88, 7.99, 7.78], [9.81, 5.71, 8.72], [0.27, 3.97, 2.43], [8.59, 5.16, 3.94], [9.1, 8.09, 4.63], [1.37, 9.54, 1.87], [2.47, 8.12, 10.29], [10.94, 2.89, 5.15], [0.47, 3.45, 1.03], [10.51, 2.97, 0.32], [5.99, 6.21, 7.08], [4.79, 1.64, 2.47], [2.45, 3.08, 9.58], [4.04, 6.37, 9.63], [8.63, 9.31, 4.15], [8.62, 3.65, 6.68], [6.3, 7.46, 4.42], [2.62, 5.75, 4.38], [7.96, 1.17, 3.1], [5.69, 10.56, 4.43], [5.01, 2.11, 10.69]], "Si": [[3.8, 5.98, 0.53], [6.15, 1.18, 3.69], [5.34, 5.44, 8.66], [8.26, 5.03, 8.12], [6.61, 2.73, 9.62], [3.14, 4.72, 8.75], [4.99, 6.89, 5.69], [2.87, 8.49, 7.55], [7.3, 3.88, 3.32], [2.12, 4.45, 2.95], [4.08, 9.7, 4.5], [10.76, 7.3, 4.37], [3.03, 1.47, 3.14], [4.29, 0.78, 0.89], [3.62, 9.71, 10.17], [1.36, 3.03, 8.08], [0.71, 7.78, 1.36], [2.56, 7.61, 4.48], [9.71, 4.51, 5.31], [1.54, 4.99, 5.74], [5.07, 6.8, 3.15], [9.86, 5.41, 2.4], [4.33, 3.61, 4.91], [9.98, 1.91, 10.03], [2.15, 3.04, 0.42], [0.17, 6.18, 7.62], [3.83, 1.83, 9.25], [0.66, 8.54, 9.62], [7.06, 5.34, 0.41], [3.14, 8.91, 1.66], [1.12, 10.18, 3.61], [10.47, 2.45, 3.32], [8.76, 3.15, 0.77], [9.88, 6.12, 10.45], [0.82, 0.19, 1.26], [0.52, 9.07, 6.37], [6.8, 9.24, 4.3], [7.87, 6.66, 4.97], [4.83, 3.22, 1.35], [0.02, 0.26, 8.08], [9.17, 10.91, 3.31], [2.2, 0.45, 6.15], [6.94, 2.97, 6.32], [9.97, 2.4, 6.66]]}}, "density": {"method": "It's an input.", "g_per_cm3": 2.35}, "pressure": {"method": "The static pressure at that density, in r²SCAN+rVV10 by our DFT code.", "known_error": "It was within 1.5 GPa of VASP's in 19 films. It depends on the quench, and isn't a prediction of a deposited film's stress.", "gpa": -6.6}, "thermal_conductivity": {"method": "Calculated by the harmonic theory of Allen and Feldman, in r²SCAN+rVV10 without spin, by our plane-wave PAW DFT code. That relaxed the cell's atoms again at its volume, to 0.003 eV/Å, and found its force constants by perturbation theory, at 500 eV and the k-point (¼, ¼, ¼). They were interpolated to 4×4×4 wavevectors, with the long-ranged forces of the Born charges. A mode's diffusivity sums its couplings to the others by the heat flux, and we gave that sum's delta function a Gaussian's standard deviation of 1.7 meV, which is four spacings of the lower half of the modes. The modes have Bose–Einstein statistics, and the structure is frozen at every temperature. Anharmonicity, the long free paths of sound waves, any electrons' heat and a film's interfaces are left out.", "known_error": "It failed its check, and can read far too low. For 17 films of silicon nitride, silicon and carbon at room temperature, it gave a median 0.7 of the measured value, and 0.4 to 1.0 for eight in ten. It told them apart no better than one constant does. Hydrogenated silicon came out at a third of the measured value, and a bulk diamond-like carbon at under a tenth. Three carbon films read 0.8 to 1.5 at room temperature, and 0.4 to 0.9 at 100 K.", "cautions": ["Some of these results are doubtful; see the notes after them."], "at_300_k_w_per_m_k": 1.16, "along_x_y_and_z_at_300_k_w_per_m_k": [1.11, 1.1, 1.27], "by_temperature_w_per_m_k": {"100 K": 0.456, "150 K": 0.734, "200 K": 0.931, "250 K": 1.07, "300 K": 1.16, "400 K": 1.27, "500 K": 1.34, "600 K": 1.38}, "notes_on_the_results": {"cautions": ["In this cell, halving or doubling the Gaussian changes the value at 100 K by 19%."]}}, "dielectric_response": {"method": "Perturbation theory in r²SCAN+rVV10 by our DFT code, on a shifted 2×2×2 mesh, with the ions' part from the harmonic modes at Γ. One soft mode can dominate that part in a cell.", "known_error": "These weren't checked against measurements, and defect levels in a quenched cell's gap can inflate them. In 16 cells the electronic constant was a median 7% above that of a method in VASP, and the static one 11%.", "electronic_dielectric_constant": 8.55, "static_dielectric_constant": 12.5, "mean_born_charges_e": {"C": -2.04, "Si": 2.59}}, "notes_on_the_results": {"remarks": ["The cells that count have small voids, as 3% of their volume lies over 2.5 Å from any atom."]}, "run_times": ["r²SCAN+rVV10 relaxation, perturbation theory with a field and Allen–Feldman sums in our DFT code (100 atoms): 600 s on 16 vCPUs (AMD EPYC)."]}